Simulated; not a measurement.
{"formula": "ScZn3P3", "space_group": "P6_3/mmc", "property": "orbital make-up of the electronic states", "method": {"name": "r²SCAN, with Löwdin's projections of the states", "program": "our DFT code", "known_error": "In our tests on 61 crystals, our DFT code and VASP agreed within 0.05 eV on a centre and 1 point on a share nine times in ten, but another choice of orbitals often changes a share by 10 to 60% of itself, and typically moves a centre by 0.1 eV, or by 0.3 for an early metal's d and 0.7 for a metal's p."}, "notes": ["Our DFT code projects the states on free atoms' orbitals, made orthogonal by Löwdin's method, and our own script averages over energy, so counts and shares are approximate.", "A shell's centre is the mean energy of the middle 80% of its filled states, over all its element's atoms, and its marks are the means around their 10% and 90% points. Its count includes its share of the bonds, so a formally empty shell has one too.", "In our tests against measurement (in arXiv:1505.05245 and arXiv:2007.11150), r²SCAN put the d states of Zn and Cd 1.6 to 3.2 eV too high.", "Energies are from the valence-band top, and states are counted down to −17 eV. A shell may have gaps between its marks, so its centre is a mean and needn't be a level. Weight in a distant band can pull a mark far out, and the centre too.", "The shares of the highest filled and the lowest empty state are means over any states that are degenerate with them. Those within 0.3 eV can differ, since a flatter band nearby can outweigh that state.", "The rest of the states lies in shells that aren't named, such as most elements' outer s, or in no orbital, as between the atoms. Most metals' empty p shells aren't projected on, so their neighbours' counts and shares take in part of that weight.", "The d shell of Sc is wide enough to take in part of the neighbours' states, so its weight in the filled states can be too high."], "caution": "The crystal's structure or ground state is in some doubt; see the notes after the results.", "values": {"filled_shells": {"Sc 3d": {"electrons_per_atom": 1.8, "centre_eV": -3.46, "lower_mark_eV": null, "upper_mark_eV": -1.7}, "Zn 3d": {"electrons_per_atom": 10.0, "centre_eV": -7.67, "lower_mark_eV": -8.0, "upper_mark_eV": -7.0}, "P 3p": {"electrons_per_atom": 4.6, "centre_eV": -3.36, "lower_mark_eV": -6.6, "upper_mark_eV": -1.4}}, "shares_within_0.3_eV_of_the_valence_band_top_percent": {"P 3p": 85, "Zn 3d": 7, "Sc 3d": 3, "the rest": 6}, "shares_within_0.3_eV_of_the_conduction_band_bottom_percent": {"Sc 3d": 70, "P 3p": 13, "Zn 3d": 1, "the rest": 16}, "shares_of_the_highest_filled_state_percent": {"P 3p": 88, "Zn 3d": 7, "the rest": 5}, "shares_of_the_lowest_empty_state_percent": {"Sc 3d": 72, "P 3p": 12, "Zn 3d": 1, "the rest": 15}}, "structure": {"cell": {"a": 3.906, "c": 19.37}, "sites": [["Sc", "2a", 0, 0, 0], ["Zn", "2c", "1/3", "2/3", 0.25], ["Zn", "4f", "1/3", "2/3", 0.6263], ["P", "2d", "1/3", "2/3", 0.75], ["P", "4f", "1/3", "2/3", 0.079]], "relaxed_in": "r²SCAN", "starting_structure": "a guess, made by putting other elements into another crystal's structure, and relaxing or resizing it with learned potentials"}, "ground_state": {"method": "r²SCAN", "program": "our DFT code", "energy_above_hull_meV_per_atom": 16, "magnetic_order": "none"}, "notes_on_the_results": {"notes": ["Part of Sc 3d lies far down, among the s bands, which pull its lower mark down to −8.7 eV, so that isn't given as a value.", "The remaining notes are on the crystal's structure and ground state.", "In r²SCAN, a gap as narrow as this crystal's is often half the real one, or less."]}, "run_times": {"this_property": ["Our DFT code, r²SCAN single point with density of states (14 atoms, 243 k-points, 768-point k-mesh for the density of states): 11 s on 16 vCPUs (AMD EPYC)."]}}